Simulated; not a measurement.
{"formula": "GdPtP", "space_group": "P-6m2", "property": "Bader charges", "method": {"name": "r²SCAN, with Bader's analysis of the density", "program": "our DFT code", "known_error": "In our tests on over 100 crystals, our DFT code's and VASP's mean charges of an element differed by 0.01 e in the median, and by about 0.3 e at most, in perchlorates, where our DFT code's match a calculation with all the electrons."}, "notes": ["A Bader charge is not an oxidation state: in a salt it's usually smaller, and in an alloy it also counts how the atoms share the space.", "Our own script averages the atoms' charges, and gives any maximum of the density on a bond between two like atoms of a non-metal or metalloid to those atoms.", "Electrons between the atoms, as in an electride, count as an atom's unless the density has a maximum there.", "The values leave out spin–orbit coupling.", "The remaining notes are on the crystal's structure and ground state.", "r²SCAN can choose the wrong magnetic order in a metal."], "structure": {"cell": {"a": 4.125, "c": 3.955}, "sites": [["Gd", "1a", 0, 0, 0], ["Pt", "1d", "1/3", "2/3", 0.5], ["P", "1f", "2/3", "1/3", 0.5]], "relaxed_in": "r²SCAN", "starting_structure": "a calculated one from the Materials Project"}, "values": {"mean_charges_e": {"Gd": 1.75, "Pt": -1.06, "P": -0.69}, "mean_basin_volumes_Å3": {"Gd": 16.4, "Pt": 22.9, "P": 18.9}}, "ground_state": {"method": "r²SCAN", "program": "our DFT code", "energy_above_hull_meV_per_atom": 0, "magnetic_order": "ferromagnetic"}, "run_times": {"this_property": ["Our DFT code, r²SCAN single point with Bader charges (3 atoms, 18×18×18 k-mesh, spin-polarised): 1.9 min on 4 vCPUs (AMD EPYC)."]}}